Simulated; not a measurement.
{"formula": "PrAl2Si2", "space_group": "P-3m1", "property": "phonon-limited electrical resistivity", "method": {"name": "Harmonic phonons and their coupling to the electrons by linear response in r²SCAN, without spin–orbit coupling, and then the Boltzmann equation, whose result our own script scales to the converged plasma energy", "program": "our DFT code", "known_error": "In our tests it gave 0.35 to 1.6 times the measured resistivities of 37 compounds, and typically 0.85 times, but no crystal in those tests has 4f moments."}, "notes": ["The mesh of phonons stands for a supercell 13 Å wide. The electrons' smearing of 0.4 eV, with which the phonons were calculated, can hide a weak charge-density wave. For the sums over the Fermi surface, the phonons and their coupling were interpolated onto a much denser mesh.", "The resistivity that is given without an axis is the inverse of the conductivity's mean over directions, the mean free path is a mean too, and the plasma energy a root mean square.", "The 4f moments of Pr, which would scatter the carriers too, are left out.", "In our tests on 20 superconductors, λ in r²SCAN was typically 1.5 times the value inferred from experiment.", "The remaining notes are on the crystal's structure and ground state.", "Pr is calculated as trivalent, with its 4f electrons held in the core, so their moment and levels are left out. Its PAW file is pslibrary's, regenerated with an added f projector that was set by agreement with VASP."], "caution": "Some of these results are doubtful; see the notes after them.", "structure": {"cell": {"a": 4.218, "c": 6.92}, "sites": [["Pr", "1a", 0, 0, 0], ["Al", "2d", "1/3", "2/3", 0.3627], ["Si", "2d", "1/3", "2/3", 0.7276]], "relaxed_in": "r²SCAN", "starting_structure": "a calculated one from the Materials Project"}, "values": {"resistivity_300K_microohm_cm": 18, "resistivity_by_axis_300K_microohm_cm": {"a": 13, "c": 91}, "resistivity_rise_300K_percent_per_K": 0.39, "resistivity_77K_microohm_cm": 2.4, "resistivity_of_8nm_wire_along_best_of_three_axes_300K_microohm_cm": 24, "current_weighted_mean_free_path_300K_nm": 11, "drude_lifetime_300K_fs": 13, "electronic_thermal_conductivity_by_wiedemann_franz_300K_W_per_m_K": 40, "plasma_energy_eV": 4.5, "plasma_energy_by_axis_eV": {"a": 5.3, "c": 1.9}, "root_mean_square_fermi_speed_1e6_m_per_s": 0.7, "states_of_both_spins_at_fermi_level_per_eV_per_atom": 0.34, "electron_phonon_coupling_lambda": 0.3, "transport_electron_phonon_coupling": 0.33, "phonon_energy_below_which_half_of_the_transport_coupling_lies_meV": 19, "phonon_energy_below_which_half_of_the_resistivity_at_77K_lies_meV": 12}, "ground_state": {"method": "r²SCAN", "program": "our DFT code", "energy_above_hull_meV_per_atom": 7, "magnetic_order_without_4f_moments": "none"}, "notes_on_the_results": {"notes": ["In μΩ cm, the resistivity is 1207 times the transport coupling, λ_tr, over the square of the plasma energy in eV, times 0.92 for how fully 300 K excites the phonons, and times 0.99 for the rest: the current favours the states that scatter least, and the bands change within kT of the Fermi level. The rise with temperature and the value at 77 K are by Ziman's formula, which at 77 K lay 10 to 80% above the full Boltzmann equation in our tests.", "The wire is a square one along a, the best of three directions at right angles, whose walls scatter every electron diffusely. Wires in other directions may differ: in our two tests on cubic metals, they gave up to 7% more in NiAl, and about twice as much in ReO₃.", "The mean free path isn't scaled to the converged plasma energy, and its convergence with the mesh for the Fermi surface wasn't checked. With an eighth of the points on the mesh for the Fermi surface, the resistivity comes out 2% lower, and the wire's differs by 1%. The full mesh's density of states is within 3% of the converged one. The phonons' own mesh wasn't refined. At q = (0.5, 0, 0) and q = (0.5, 0, 0.5) in the reciprocal axes of the cell that is given, where a distortion would double the primitive cell, the phonons are merely interpolated, so an instability there could be missed."]}, "run_times": {"this_property": ["Our DFT code, r²SCAN single point, 2 runs (5 atoms): 5 s (144 k-points) and 9 s (972 k-points) on 4 vCPUs (AMD EPYC).", "Our DFT code, r²SCAN relaxation (5 atoms, 450 k-points, 2 steps): 10 s on 4 vCPUs (AMD EPYC).", "Our DFT code, r²SCAN DFPT electron–phonon coupling with its ground state, Boltzmann resistivity and Eliashberg equations (5 atoms, 486 k-points, 18-point q-mesh, 9,216-point fine k- and q-mesh): 11 min on 16 vCPUs (AMD EPYC).", "Together these used 3.0 vCPU-hours."]}}